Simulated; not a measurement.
{"formula": "La2RhPtZn4", "space_group": "Amm2", "property": "optical response and colour of a metal", "method": {"name": "r²SCAN", "program": "dft", "known_error": "In our tests on 21 metals, its reflectance near 633 nm missed the measured one by 4 percentage points in the median, but by 19 to 28 in copper, TiN and AuAl₂, and in an earlier test by 38 in VN."}, "notes": ["The spectrum is that of independent particles, without local fields or spin–orbit coupling. The free electrons' damping isn't calculated, but taken as 0.1 eV. The transitions between bands are smeared by 0.1 eV, and their lifetimes, which would smooth peaks and dips, are left out.", "A reflectance is a flat surface's at normal incidence, and the colour is that of its mirror reflection in daylight. They and ε are means over polarisations. The film is free-standing and has that mean ε, and the sunlight is AM1.5G. The sphere is far smaller than the wavelength, and a value for a range is a mean over photon energy. The dip is the lowest clear local minimum from 390 to 750 nm, and its place is only rough.", "r²SCAN misplaces the f levels of La, so the transitions from or to them are unreliable.", "The lowest plasmon is taken as the first energy at which ε₁ rises through zero with an ε₂ under 2, or under 5 if that zero is sharp. The strongest peak of energy loss can lie far higher. Over 8 eV ε₁ often grazes zero, so the plasmon can be many eV wide, and another zero could have counted. Its energy hasn't been tested against measurement."], "values": {"unscreened_plasma_energy_of_free_electrons_eV": 4.03, "least_unscreened_plasma_energy_over_polarisations_eV": 3.25, "polarisation_of_plasmon_and_onset": "along b", "lowest_plasmon_eV": 12.22, "interband_onset_eV": null, "reflectance_percent": {"450 nm": 53, "550 nm": 52, "633 nm": 49, "650 nm": 49}, "permittivity_at_633_nm": {"ε1": 3.1, "ε2": 17}, "dip_in_reflectance": {"wavelength_nm": 630, "reflectance_percent": 49}, "interband_ε2": {"0.5 eV": 49, "0.75 eV": 34, "1 eV": 27, "1.25 eV": 24, "1.5 eV": 21, "2 eV": 17, "3 eV": 14, "5 eV": 6.7}, "colour_CIELAB": {"L*": 77, "a*": -2, "b*": -2, "C*": 3}, "sunlight_absorbed_by_an_opaque_piece_percent": 43, "daylight_through_a_10_nm_film_percent": 23, "width_of_hyperbolic_range_eV": 0.0, "absorption_of_a_small_sphere_in_water_um2_per_um3": {"400 to 700 nm": 15, "700 to 1350 nm": 6.3}, "mean_interband_ε2_from_800_to_2500_nm": 29}, "structure": {"cell": {"a": 7.704, "b": 4.136, "c": 10.007}, "sites": [["La", "2a", 0, 0, 0], ["La", "2b", 0.5, 0, 0.1268], ["Rh", "2a", 0, 0, 0.2677], ["Pt", "2b", 0.5, 0, 0.8456], ["Zn", "4c", 0.1962, 0, 0.7156], ["Zn", "4c", 0.2958, 0, 0.4042]], "relaxed_in": "r²SCAN", "starting_structure": "a calculated one from the Open Quantum Materials Database"}, "ground_state": {"method": "r²SCAN", "program": "dft", "energy_above_hull_meV_per_atom": 27, "magnetic_order": "none"}, "notes_on_the_results": {"notes": ["The free electrons' plasma energy is 4.03 eV (3.8 along a, 4.9 along b and 3.2 along c). The plasmon is given for light polarised along b, where the crystal conducts best. That polarisation's ε₁ first rises through zero at 1.46 eV, but with an ε₂ of 22 that is too damped to count as a plasmon. The lowest zero that is sharp, or has little loss, is the plasmon at 12.22 eV.", "For light polarised along b, the ε₂ of the transitions between bands is already over 1 at 0.3 eV, the lowest energy that is looked at, so no onset is given. A clear window, in which it stays under 1 just above the plasmon, is looked for only where the plasmon lies under 5 eV.", "At 633 nm, by axis, ε is 1.8 + 11i along a, −3.3 + 21i along b and 11 + 20i along c. Depending on the polarisation, it reflects 40% along a, 58% along b and 48% along c, a contrast of 17 points by the unrounded values.", "The absorption of a small sphere of it in water has no strong, clear peak between 0.5 and 5 eV, but rises to 76 μm² per μm³ by 5 eV. The sphere's plasmon needs ε₁ near −3.5 and a small ε₂.", "From 0.75 eV to 3.09 eV, ε₁ is negative for one polarisation and positive for another, and that is the widest of several such stretches. But to count as hyperbolic it has to be larger in size than ε₂ in both, and no such range is 0.05 eV wide. Within that stretch it comes nearest at 1.44 eV, where ε is −7.1 + 17i along a, −0.36 + 22i along b and 7.4 + 24i along c."]}, "run_times": {"this_property": ["r²SCAN single point with independent-particle optics (8 atoms, 432 k-points, 216-point k-mesh for the optics, 135 bands, k·p interpolation between the k-points): 2.4 min on 4 vCPUs (AMD EPYC)."]}}